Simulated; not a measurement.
{"formula": "Ca2ZnMoO6", "space_group": "R3", "property": "effective masses", "method": {"name": "r²SCAN without spin–orbit coupling or phonons, as the bare bands' conductivity masses, averaged over each edge's carriers at 300 K", "program": "The DFT code and BoltzTraP2 26.3.1"}, "notes": ["A carrier's mass is the harmonic mean over directions.", "The distance to the next band is the least at one k-point, among the states within 0.1 eV of the edge.", "Coordinates of k are in the reciprocal axes of the conventional cell.", "The remaining notes are on the crystal's structure and ground state.", "The gap in r²SCAN is typically 20 to 30% too narrow, by our tests."], "caution": "Some of these results are doubtful; see the notes after them.", "values": {"electron_mass_mₑ": 5.4, "electron_masses_by_direction_mₑ": {"in the ab plane": 4.6, "along c": 8.2}, "electron_density_of_states_mass_mₑ": 15, "effective_density_of_conduction_states_at_300_K_per_cm3": 1.5e+21, "conduction_bottom_at": "zone-boundary point k = (0, 0.5, 1)", "distance_to_the_next_conduction_band_eV": 0.05, "hole_mass_mₑ": 2.3, "hole_masses_by_direction_mₑ": {"in the ab plane": 2.4, "along c": 2.2}, "hole_density_of_states_mass_mₑ": 7.5, "effective_density_of_valence_states_at_300_K_per_cm3": 5.1e+20, "valence_top_at": "zone-boundary point k = (0.5, 0, 0.5)", "distance_to_the_next_valence_band_eV": 0.0}, "structure": {"cell": {"a": 5.5, "c": 13.538}, "sites": [["Ca", "3a", 0, 0, 0], ["Ca", "3a", 0, 0, 0.4985], ["Zn", "3a", 0, 0, 0.7377], ["Mo", "3a", 0, 0, 0.2305], ["O", "9b", 0.0098, 0.4242, 0.9681], ["O", "9b", 0.0926, 0.7329, 0.8063]], "relaxed_in": "r²SCAN", "starting_structure": "a calculated one from the Alexandria database"}, "ground_state": {"method": "r²SCAN", "program": "dft", "energy_above_hull_meV_per_atom": 56, "magnetic_order": "none"}, "notes_on_the_results": {"notes": ["The conduction band comes within 0.02 eV of its bottom at the zone-boundary point k = (0.5, 0, 0.5) too."], "on_the_method": {"known_error": "We have no test on bands as narrow as its electrons', whose masses depend strongly on the functional, and whose real carriers often hop as small polarons, while in our tests the holes' masses of nine semiconductors were 13% off HSE06's."}}, "run_times": {"this_property": ["r²SCAN single point with band energies (10 atoms, 4×4×4 k-mesh, bands at 74 k-points): 21 s on 4 vCPUs (Intel Xeon).", "r²SCAN single point with band energies, 4 runs (10 atoms, 4×4×4 k-mesh): from 9 s (bands at 292 k-points) to 17 s (bands at 320 k-points) on 16 vCPUs, summing to 51 s.", "BoltzTraP2, band interpolation and Boltzmann transport (10 atoms, 6 bands, 593 irreducible k-points): 11 s on 4 vCPUs (AMD EPYC).", "Together these used 16 vCPU-minutes."]}}